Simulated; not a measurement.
{"formula": "Ti3Sb", "space_group": "I4/mcm", "property": "magnetic moments under pressure", "method": {"name": "r²SCAN, from cells of slightly less and more volume with the shape and atoms relaxed, at 0 K", "program": "dft", "known_error": "In our tests of r²SCAN on three strongly magnetic metals, the net moment's fall with pressure was within 12% of the measured one in two of them, but three times too small in YFe₂, and in 29 crystals whose d ln m/d ln V was 1 or more, another meta-GGA found no magnetic order in half, and typically differed by a factor of two in the rest."}, "notes": ["The values leave out spin–orbit coupling.", "The remaining notes are on the crystal's structure and ground state.", "A real form can lie above another if it is made at high pressure or temperature. DFT can also misrank two forms, as r²SCAN puts rutile above anatase, and hcp Co above bcc."], "caution": "The crystal's structure or ground state is in some doubt; see the notes after the results.", "structure": {"cell": {"a": 10.545, "c": 5.236}, "sites": [["Ti", "4a", 0, 0, 0.25], ["Ti", "4b", 0, 0.5, 0.25], ["Ti", "16k", 0.0761, 0.2161, 0], ["Sb", "8h", 0.1623, 0.6623, 0]], "relaxed_in": "r²SCAN", "starting_structure": "a calculated one from the Materials Project"}, "values": {"log_moment_slope_with_log_volume": 5.22, "hydrostatic_bulk_modulus_GPa": 113}, "ground_state": {"method": "r²SCAN", "program": "dft", "energy_above_hull_meV_per_atom": 78, "magnetic_order": "antiferromagnetic", "kind_of_order_is_decided_in_this_method": false}, "notes_on_the_results": {"notes": ["With 2% less and more volume (steps of 0.02 in ln V), and the shape and atoms relaxed, in the same magnetic order, the pressure changes by +2.37 and −2.15 GPa, which is a bulk modulus of 113 GPa. Each 1% of volume changes a by 0.31% and c by 0.38%.", "The integral of the spin density's size, which is 0.23 μB per atom, changes by −9.05% when squeezed and by +11.81% when stretched, so d ln m/d ln V is 5.22.", "The remaining notes are on the crystal's structure and ground state.", "The crystal lies 78 meV per atom above another structure of this formula, a measured one (COD 1531827) in space group Pm-3n.", "The magnetic order is undecided, since the lowest states are too close to rank with confidence. Only some starts reach its moments, and DFT often gives such a metal moments that the real one lacks, so this one's may not be real."]}, "run_times": {"this_property": ["r²SCAN relaxation in a fixed cell, 5 runs (32 atoms, 160 k-points, spin-polarised): from 54 s (1 step) to 2.6 min (2 steps) on 16 vCPUs, summing to 8.3 min."]}}